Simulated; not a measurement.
{"formula": "MnThSe3", "space_group": "Cmcm", "property": "magnetic ground state among collinear orders", "method": {"name": "r²SCAN", "program": "dft", "known_error": "On insulators without a U in our tests, it told rightly whether a magnet has a net moment or is an antiferromagnet in 124 of 135, missed measured ordered moments by 0.4 μB on average, and gave an order to 9 of 22 that really have none."}, "notes": ["The moments are spins alone, and a site's is that within a sphere whose radius is about 0.4 of its atom's shortest bond.", "The values with spin–orbit coupling rest on a further run, with no atom moved and the spins started along c. All the others leave it out."], "caution": "Some of these results are doubtful; see the notes after them.", "values": {"magnetic_order": "antiferromagnetic", "kind_of_order_is_decided_in_this_method": true, "net_moment_μB_per_formula_unit": 0.0, "site_moments_μB": {"Mn": [4.32, -4.32]}, "with_spin_orbit": {"sizes_of_spin_moments_μB": {"Mn": 4.32}}, "without_it_on_the_same_k_points": {"sizes_of_spin_moments_μB": {"Mn": 4.32}}, "list_of_orders": [{"order": "the ground state's order (spins opposed in all of the Mn–Mn pairs at 4.05 Å, all at 4.68 Å and half at 6.71 Å)", "energy_meV_per_magnetic_atom": -28}, {"order": "spins opposed in none of the Mn–Mn pairs at 4.05 Å, all at 4.68 Å and none at 6.71 Å", "energy_meV_per_magnetic_atom": -25}, {"order": "spins opposed in none of the Mn–Mn pairs at 4.05 Å, all at 4.68 Å and all at 6.71 Å", "energy_meV_per_magnetic_atom": -22}, {"order": "spins opposed in all of the Mn–Mn pairs at 4.05 Å, half at 4.68 Å and half at 6.71 Å", "energy_meV_per_magnetic_atom": -22}, {"order": "parallel spins", "energy_meV_per_magnetic_atom": 0}]}, "structure": {"cell": {"a": 4.053, "b": 12.796, "c": 9.351}, "sites": [["Mn", "4a", 0, 0, 0], ["Th", "4c", 0, 0.2506, 0.25], ["Se", "4c", 0, 0.9172, 0.25], ["Se", "8f", 0, 0.3564, 0.559]], "relaxed_in": "r²SCAN", "starting_structure": "a measured one from the Crystallography Open Database"}, "ground_state": {"method": "r²SCAN", "program": "dft", "energy_above_hull_meV_per_atom": 7}, "notes_on_the_results": {"notes": ["By their coarse meshes of k-points, the list's energies can be several meV off.", "Spins are opposed in all of the Mn–Mn pairs at 4.05 Å and in all at 4.68 Å. The spins form alternating (112) layers, 3.0 Å apart.", "This is the lowest state found from nine collinear starts. The list's distances and energies, per Mn, are from rougher runs with fewer k-points, on the structure relaxed from parallel spins. With the full k-points, and relaxed only where that promised a gain, this state lies 28 meV per Mn below parallel spins. The list leaves out further states, from −15.2 up. In the list, the state at 0 is a metal.", "By our own fit to the orders' energies, the couplings compete. So a non-collinear order, which this search leaves out, may be lower.", "Without a U, the gap in r²SCAN of a compound with moments on an open d shell can be several times too narrow."]}}